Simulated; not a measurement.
{"material": "Al₀.₁₂₅Ga₀.₈₇₅P₀.₅Sb₀.₅/Ge on Ge(110)", "family": "junctions between semiconductors of different families", "design": {"substrate": "Ge", "face": "110", "first": "Al0.125Ga0.875P0.5Sb0.5", "second": "Ge"}, "junction": "Al₀.₁₂₅Ga₀.₈₇₅P₀.₅Sb₀.₅/Ge on Ge(110)", "substrate": "Ge", "face": "110", "method": "VASP. Each layer is strained to the substrate's lattice and relaxed in r²SCAN+rVV10. Its band edges are HSE06's, plus the shift that spin–orbit coupling gives the valence edge in r²SCAN. A superlattice of the two, relaxed in r²SCAN, lines them up. An alloy's conduction edge is the centre of its lowest unfolded valley. Its valence edge comes from the centre of its cell's three top levels, split again by the standard three-band formula, with its parents' calculated splitting under this strain and the cell's own strength of spin–orbit coupling.", "check_against_measurements": {"summary": "Against 14 measured junctions between families, the barrier for holes missed by 0.38 eV on average and by up to 0.75. Ten have germanium or its tin alloy as one side, six of them from one laboratory, and all ten steps came out too large in size. Only two join a III–V to a II–VI, and both came out about 0.2 eV too small. The other two, with silicon and copper chloride, came out 0.6 eV too small, and silicon-rich layers were left out of these rules after that was seen. Ten were measured on (001), where the offset depends on the interface's make-up, and all were calculated on (110). Barriers for electrons missed by 0.34 on average, their changes were no better than predicting none, and the gaps weren't scored.", "properties": {"barrier for holes": {"bar": "missed, with values 0.38 eV off on average against a bar of 0.34, though its error in a change is 0.17 where predicting no change has 0.49", "least_change_taken_as_resolved": "0.65 eV"}}, "failed": {"barrier for electrons": "an error in a change of 0.34 eV, against a bar of 0.17 and 0.33 for predicting no change"}}, "limits": "The atoms are at rest and the interfaces abrupt. Each layer is taken as coherent and uniform, whether or not it could be grown so. This method's gaps are mostly too small, by up to about 0.3 eV in cubic III–V compounds, 0.5 in cubic II–VI ones and 0.9 in ZnO, so it can close a narrow gap that is really open. Real interfaces between families mix and dope each other, which is left out. Against the centre of the top levels in cells of 256 atoms, in r²SCAN without spin–orbit coupling, an alloy's valence edge was mostly within 0.04 eV, but up to 0.12 too low in alloys of very unlike anions, whose highest, partly localised level lay up to 0.18 above it. The small cell also mixes the valleys, so the conduction edge can lie 0.3 eV above the cell's lowest level, and is then uncertain by about 0.1.", "definition": "A barrier is the step in energy that a carrier meets in passing from the first layer into the second, as the mean of the superlattice's two interfaces. For electrons it is the second layer's conduction edge less the first's, and for holes the first layer's valence edge less the second's.", "barriers_eV": {"HSE06": {"electrons": -0.053, "holes": -0.287}, "HSE06 with spin–orbit coupling": {"electrons": -0.053, "holes": -0.273}}, "alignment_as_calculated": "of type I, with both carriers in the second layer, though its smaller barrier is near enough to zero for the method's error to change the type", "first_layer": {"material": "Al0.125Ga0.875P0.5Sb0.5", "cell": "one special quasirandom structure of 32 atoms", "unstrained_a_by_Vegards_law_A": 5.777, "mean_strain_in_plane_percent": -2.2, "strain_along_growth_axis_percent": 1.22, "mean_tensile_stress_in_plane_GPa": -3.2, "mean_bond_lengths_A": {"Al–P": 2.379, "Al–Sb": 2.606, "Ga–P": 2.369, "Ga–Sb": 2.59}, "band_gap_eV": {"HSE06": 1.152, "HSE06 with spin–orbit coupling": 1.043}, "HSE06_valleys_above_conduction_edge_eV": {"X": [0.46, 0.47, 0.0], "Δ": [0.39, 0.39, 0.01], "L": [0.54, 0.55, 0.18, 0.2], "Γ": [0.53]}, "splitting_of_top_two_valence_bands_from_its_parents_under_this_strain_eV": 0.147, "small_cells_own_highest_level_above_the_valence_edge_eV": 0.087, "structure_before_relaxing": {"cell_A": [[7.99, 0.0, 0.0], [0.0, 11.3, 0.0], [0.0, 0.0, 8.28]], "symbols": ["Al", "P", "Ga", "Sb", "Ga", "P", "Ga", "P", "Ga", "Sb", "Ga", "Sb", "Ga", "P", "Ga", "Sb", "Ga", "Sb", "Ga", "P", "Ga", "P", "Ga", "P", "Ga", "Sb", "Ga", "Sb", "Ga", "Sb", "Al", "P"], "positions_A": [[0.0, 0.0, 1.035], [0.0, 1.412, 3.105], [1.998, 2.825, 3.105], [1.998, 4.238, 1.035], [0.0, 0.0, 5.175], [0.0, 1.412, 7.245], [1.998, 2.825, 7.245], [1.998, 4.238, 5.175], [0.0, 5.65, 1.035], [0.0, 7.062, 3.105], [1.998, 8.475, 3.105], [1.998, 9.888, 1.035], [0.0, 5.65, 5.175], [0.0, 7.062, 7.245], [1.998, 8.475, 7.245], [1.998, 9.888, 5.175], [3.995, 0.0, 1.035], [3.995, 1.412, 3.105], [5.993, 2.825, 3.105], [5.993, 4.238, 1.035], [3.995, 0.0, 5.175], [3.995, 1.412, 7.245], [5.993, 2.825, 7.245], [5.993, 4.238, 5.175], [3.995, 5.65, 1.035], [3.995, 7.062, 3.105], [5.993, 8.475, 3.105], [5.993, 9.888, 1.035], [3.995, 5.65, 5.175], [3.995, 7.062, 7.245], [5.993, 8.475, 7.245], [5.993, 9.888, 5.175]]}, "structure_after_relaxing": {"cell_A": [[7.99, 0.0, 0.0], [0.0, 11.3, 0.0], [0.0, 0.0, 8.269]], "symbols": ["Al", "P", "Ga", "Sb", "Ga", "P", "Ga", "P", "Ga", "Sb", "Ga", "Sb", "Ga", "P", "Ga", "Sb", "Ga", "Sb", "Ga", "P", "Ga", "P", "Ga", "P", "Ga", "Sb", "Ga", "Sb", "Ga", "Sb", "Al", "P"], "positions_A": [[-0.019, 0.35, 1.044], [-0.06, 1.488, 3.164], [1.836, 2.842, 3.276], [1.969, 4.164, 1.018], [-0.114, 0.171, 5.179], [-0.035, 1.478, 7.192], [1.992, 2.717, 7.103], [1.945, 4.144, 5.227], [-0.155, 5.655, 0.87], [-0.048, 6.986, 3.127], [2.014, 8.494, 3.082], [1.932, 9.947, 0.962], [-0.015, 5.505, 5.29], [-0.078, 6.946, 7.167], [1.813, 8.307, 7.229], [1.974, 9.928, 5.217], [4.0, 0.158, 0.836], [4.008, 1.44, 3.126], [6.108, 2.959, 3.108], [6.059, 4.133, 0.987], [4.154, 0.027, 5.334], [4.042, 1.493, 7.175], [6.011, 2.841, 7.213], [6.027, 4.145, 5.2], [4.183, 5.51, 1.034], [4.064, 6.971, 3.158], [6.001, 8.665, 3.297], [6.046, 9.93, 1.01], [3.989, 5.359, 5.182], [4.027, 6.975, 7.191], [6.151, 8.492, 7.073], [6.064, 9.98, 5.24]]}}, "second_layer": {"material": "Ge", "cell": "four atoms", "unstrained_a_by_Vegards_law_A": 5.65, "mean_strain_in_plane_percent": 0.0, "strain_along_growth_axis_percent": -0.0, "mean_tensile_stress_in_plane_GPa": -0.1, "mean_bond_lengths_A": {"Ge–Ge": 2.447}, "band_gap_eV": {"HSE06": 0.812, "HSE06 with spin–orbit coupling": 0.716}, "HSE06_valleys_above_conduction_edge_eV": {"L": [-0.0, -0.0, 0.0, 0.0], "Γ": [0.09], "Δ": [0.24, 0.24, 0.24], "X": [0.44, 0.44, 0.44]}, "r2SCAN_splitting_of_top_two_valence_bands_eV": 0.0, "structure_before_relaxing": {"cell_A": [[3.995, 0.0, 0.0], [0.0, 5.65, 0.0], [0.0, 0.0, 3.995]], "symbols": ["Ge", "Ge", "Ge", "Ge"], "positions_A": [[0.0, 0.0, 0.999], [0.0, 1.412, 2.996], [1.998, 2.825, 2.996], [1.998, 4.238, 0.999]]}, "structure_after_relaxing": {"cell_A": [[3.995, 0.0, 0.0], [0.0, 5.65, 0.0], [0.0, 0.0, 3.995]], "symbols": ["Ge", "Ge", "Ge", "Ge"], "positions_A": [[0.0, 0.0, 0.999], [0.0, 1.412, 2.996], [1.998, 2.825, 2.996], [1.998, 4.238, 0.999]]}}, "superlattice_before_relaxing": {"cell_A": [[7.99, 0.0, 0.0], [0.0, 11.3, 0.0], [0.0, 0.0, 32.519]], "symbols": ["Al", "P", "Ga", "Sb", "Ga", "P", "Ga", "P", "Ga", "Sb", "Ga", "Sb", "Ga", "P", "Ga", "Sb", "Ga", "Sb", "Ga", "P", "Ga", "P", "Ga", "P", "Ga", "Sb", "Ga", "Sb", "Ga", "Sb", "Al", "P", "Al", "P", "Ga", "Sb", "Ga", "P", "Ga", "P", "Ga", "Sb", "Ga", "Sb", "Ga", "P", "Ga", "Sb", "Ga", "Sb", "Ga", "P", "Ga", "P", "Ga", "P", "Ga", "Sb", "Ga", "Sb", "Ga", "Sb", "Al", "P", "Ge", "Ge", "Ge", "Ge", "Ge", "Ge", "Ge", "Ge", "Ge", "Ge", "Ge", "Ge", "Ge", "Ge", "Ge", "Ge", "Ge", "Ge", "Ge", "Ge", "Ge", "Ge", "Ge", "Ge", "Ge", "Ge", "Ge", "Ge", "Ge", "Ge", "Ge", "Ge", "Ge", "Ge", "Ge", "Ge", "Ge", "Ge", "Ge", "Ge", "Ge", "Ge", "Ge", "Ge", "Ge", "Ge", "Ge", "Ge", "Ge", "Ge", "Ge", "Ge", "Ge", "Ge", "Ge", "Ge", "Ge", "Ge", "Ge", "Ge", "Ge", "Ge", "Ge", "Ge"], "positions_A": [[7.972, 0.35, 1.044], [7.931, 1.488, 3.164], [1.836, 2.842, 3.276], [1.969, 4.164, 1.018], [7.876, 0.171, 5.179], [7.956, 1.478, 7.192], [1.992, 2.717, 7.103], [1.945, 4.144, 5.227], [7.835, 5.655, 0.87], [7.943, 6.986, 3.127], [2.014, 8.494, 3.082], [1.932, 9.947, 0.962], [7.975, 5.505, 5.29], [7.912, 6.946, 7.167], [1.813, 8.307, 7.229], [1.974, 9.928, 5.217], [4.0, 0.158, 0.836], [4.008, 1.44, 3.126], [6.108, 2.959, 3.108], [6.059, 4.133, 0.987], [4.154, 0.027, 5.334], [4.042, 1.493, 7.175], [6.011, 2.841, 7.213], [6.027, 4.145, 5.2], [4.183, 5.51, 1.034], [4.064, 6.971, 3.158], [6.001, 8.665, 3.297], [6.046, 9.93, 1.01], [3.989, 5.359, 5.182], [4.027, 6.975, 7.191], [6.151, 8.492, 7.073], [6.064, 9.98, 5.24], [7.972, 0.35, 9.314], [7.931, 1.488, 11.433], [1.836, 2.842, 11.545], [1.969, 4.164, 9.287], [7.876, 0.171, 13.448], [7.956, 1.478, 15.461], [1.992, 2.717, 15.372], [1.945, 4.144, 13.496], [7.835, 5.655, 9.139], [7.943, 6.986, 11.396], [2.014, 8.494, 11.351], [1.932, 9.947, 9.231], [7.975, 5.505, 13.56], [7.912, 6.946, 15.436], [1.813, 8.307, 15.498], [1.974, 9.928, 13.487], [4.0, 0.158, 9.105], [4.008, 1.44, 11.396], [6.108, 2.959, 11.377], [6.059, 4.133, 9.257], [4.154, 0.027, 13.603], [4.042, 1.493, 15.444], [6.011, 2.841, 15.482], [6.027, 4.145, 13.469], [4.183, 5.51, 9.304], [4.064, 6.971, 11.428], [6.001, 8.665, 11.567], [6.046, 9.93, 9.28], [3.989, 5.359, 13.452], [4.027, 6.975, 15.461], [6.151, 8.492, 15.342], [6.064, 9.98, 13.509], [7.99, 0.0, 17.538], [7.99, 1.412, 19.535], [1.998, 2.825, 19.535], [1.998, 4.238, 17.538], [7.99, 0.0, 21.533], [7.99, 1.412, 23.53], [1.998, 2.825, 23.53], [1.998, 4.238, 21.533], [7.99, 0.0, 25.528], [7.99, 1.412, 27.525], [1.998, 2.825, 27.525], [1.998, 4.238, 25.528], [7.99, 0.0, 29.523], [7.99, 1.412, 31.521], [1.998, 2.825, 31.521], [1.998, 4.238, 29.523], [7.99, 5.65, 17.538], [7.99, 7.062, 19.535], [1.998, 8.475, 19.535], [1.998, 9.888, 17.538], [7.99, 5.65, 21.533], [7.99, 7.062, 23.53], [1.998, 8.475, 23.53], [1.998, 9.888, 21.533], [7.99, 5.65, 25.528], [7.99, 7.062, 27.525], [1.998, 8.475, 27.525], [1.998, 9.888, 25.528], [7.99, 5.65, 29.523], [7.99, 7.062, 31.521], [1.998, 8.475, 31.521], [1.998, 9.888, 29.523], [3.995, 0.0, 17.538], [3.995, 1.412, 19.535], [5.993, 2.825, 19.535], [5.993, 4.238, 17.538], [3.995, 0.0, 21.533], [3.995, 1.412, 23.53], [5.993, 2.825, 23.53], [5.993, 4.238, 21.533], [3.995, 0.0, 25.528], [3.995, 1.412, 27.525], [5.993, 2.825, 27.525], [5.993, 4.238, 25.528], [3.995, 0.0, 29.523], [3.995, 1.412, 31.521], [5.993, 2.825, 31.521], [5.993, 4.238, 29.523], [3.995, 5.65, 17.538], [3.995, 7.062, 19.535], [5.993, 8.475, 19.535], [5.993, 9.888, 17.538], [3.995, 5.65, 21.533], [3.995, 7.062, 23.53], [5.993, 8.475, 23.53], [5.993, 9.888, 21.533], [3.995, 5.65, 25.528], [3.995, 7.062, 27.525], [5.993, 8.475, 27.525], [5.993, 9.888, 25.528], [3.995, 5.65, 29.523], [3.995, 7.062, 31.521], [5.993, 8.475, 31.521], [5.993, 9.888, 29.523]]}, "superlattice_after_relaxing": {"cell_A": [[7.99, 0.0, 0.0], [0.0, 11.3, 0.0], [0.0, 0.0, 32.519]], "symbols": ["Al", "P", "Ga", "Sb", "Ga", "P", "Ga", "P", "Ga", "Sb", "Ga", "Sb", "Ga", "P", "Ga", "Sb", "Ga", "Sb", "Ga", "P", "Ga", "P", "Ga", "P", "Ga", "Sb", "Ga", "Sb", "Ga", "Sb", "Al", "P", "Al", "P", "Ga", "Sb", "Ga", "P", "Ga", "P", "Ga", "Sb", "Ga", "Sb", "Ga", "P", "Ga", "Sb", "Ga", "Sb", "Ga", "P", "Ga", "P", "Ga", "P", "Ga", "Sb", "Ga", "Sb", "Ga", "Sb", "Al", "P", "Ge", "Ge", "Ge", "Ge", "Ge", "Ge", "Ge", "Ge", "Ge", "Ge", "Ge", "Ge", "Ge", "Ge", "Ge", "Ge", "Ge", "Ge", "Ge", "Ge", "Ge", "Ge", "Ge", "Ge", "Ge", "Ge", "Ge", "Ge", "Ge", "Ge", "Ge", "Ge", "Ge", "Ge", "Ge", "Ge", "Ge", "Ge", "Ge", "Ge", "Ge", "Ge", "Ge", "Ge", "Ge", "Ge", "Ge", "Ge", "Ge", "Ge", "Ge", "Ge", "Ge", "Ge", "Ge", "Ge", "Ge", "Ge", "Ge", "Ge", "Ge", "Ge", "Ge", "Ge"], "positions_A": [[7.981, 0.261, 1.179], [7.925, 1.436, 3.253], [1.846, 2.779, 3.323], [1.985, 4.189, 1.093], [7.874, 0.111, 5.252], [7.958, 1.412, 7.254], [1.995, 2.648, 7.157], [1.946, 4.075, 5.282], [7.835, 5.643, 0.91], [7.931, 6.892, 3.211], [2.012, 8.374, 3.123], [1.964, 9.879, 1.035], [7.976, 5.432, 5.373], [7.916, 6.885, 7.234], [1.813, 8.249, 7.256], [1.969, 9.861, 5.233], [3.995, 0.125, 0.944], [4.018, 1.383, 3.224], [6.099, 2.915, 3.154], [6.029, 4.152, 1.038], [4.151, -0.045, 5.409], [4.039, 1.417, 7.247], [6.008, 2.766, 7.26], [6.029, 4.076, 5.257], [4.174, 5.592, 0.918], [4.07, 6.876, 3.174], [5.994, 8.567, 3.374], [6.016, 9.874, 1.106], [3.99, 5.285, 5.219], [4.027, 6.917, 7.219], [6.154, 8.427, 7.125], [6.064, 9.914, 5.296], [7.974, 0.277, 9.36], [7.93, 1.435, 11.457], [1.839, 2.781, 11.587], [1.971, 4.105, 9.332], [7.879, 0.113, 13.456], [7.97, 1.402, 15.473], [1.994, 2.719, 15.497], [1.945, 4.066, 13.549], [7.836, 5.59, 9.202], [7.936, 6.91, 11.466], [2.01, 8.41, 11.387], [1.932, 9.872, 9.273], [7.984, 5.443, 13.641], [7.959, 6.933, 15.509], [1.826, 8.364, 15.604], [1.962, 9.865, 13.502], [4.0, 0.085, 9.175], [4.016, 1.386, 11.453], [6.111, 2.91, 11.395], [6.055, 4.076, 9.284], [4.141, -0.051, 13.642], [4.018, 1.391, 15.509], [5.997, 2.758, 15.488], [6.035, 4.067, 13.486], [4.183, 5.454, 9.338], [4.067, 6.899, 11.478], [6.001, 8.596, 11.614], [6.048, 9.859, 9.33], [3.99, 5.279, 13.507], [4.008, 6.978, 15.465], [6.161, 8.485, 15.436], [6.066, 9.913, 13.548], [7.982, 0.08, 17.465], [7.995, 1.481, 19.484], [1.987, 2.895, 19.493], [1.982, 4.216, 17.446], [7.99, 0.051, 21.476], [7.988, 1.485, 23.472], [1.996, 2.899, 23.474], [2.0, 4.315, 21.481], [7.99, 0.08, 25.484], [7.997, 1.467, 27.51], [1.999, 2.888, 27.477], [1.995, 4.301, 25.479], [7.986, 0.069, 29.534], [7.979, 1.471, 31.553], [1.992, 2.825, 31.377], [2.003, 4.325, 29.454], [7.977, 5.66, 17.504], [7.991, 7.151, 19.458], [1.995, 8.574, 19.493], [1.966, 9.928, 17.454], [7.987, 5.722, 21.455], [7.986, 7.124, 23.464], [1.996, 8.535, 23.498], [2.0, 9.946, 21.507], [7.99, 5.717, 25.467], [7.995, 7.143, 27.454], [1.998, 8.564, 27.476], [1.995, 9.967, 25.478], [7.988, 5.717, 29.434], [7.962, 7.054, 31.462], [1.992, 8.415, 31.399], [2.003, 9.954, 29.494], [3.997, 0.031, 17.449], [3.984, 1.473, 19.451], [5.997, 2.873, 19.497], [6.002, 4.213, 17.463], [3.992, 0.064, 21.461], [3.996, 1.488, 23.459], [5.993, 2.902, 23.492], [5.987, 4.308, 21.485], [3.996, 0.074, 25.459], [3.991, 1.469, 27.47], [5.993, 2.873, 27.518], [5.996, 4.296, 25.511], [4.004, 0.079, 29.483], [4.016, 1.491, 31.48], [6.008, 2.908, 31.511], [5.99, 4.326, 29.499], [4.0, 5.578, 17.642], [3.992, 7.146, 19.509], [5.992, 8.569, 19.456], [6.016, 9.931, 17.416], [3.996, 5.734, 21.502], [3.998, 7.127, 23.503], [5.993, 8.542, 23.481], [5.988, 9.947, 21.478], [3.997, 5.711, 25.491], [3.993, 7.146, 27.466], [5.995, 8.551, 27.467], [5.996, 9.965, 25.471], [3.999, 5.733, 29.451], [4.026, 7.049, 31.496], [5.999, 8.475, 31.39], [5.992, 9.969, 29.465]]}, "run_times": ["r²SCAN+rVV10 relaxation of a strained layer in VASP, 2 runs (4 to 32 atoms): 65 to 3,584 s each on 16 vCPUs (AMD EPYC, Intel Xeon).", "r²SCAN and HSE06 levels of a strained layer in VASP, 2 runs (4 to 32 atoms): 246 to 3,140 s each on 16 vCPUs (AMD EPYC, Intel Xeon).", "r²SCAN levels of a strained layer, without and with spin–orbit coupling, in VASP, 2 runs (4 to 32 atoms): 62 to 566 s each on 16 vCPUs (AMD EPYC, Intel Xeon).", "r²SCAN relaxation of the superlattice in VASP (128 atoms): 3,072 s on 60 vCPUs (AMD EPYC)."]}